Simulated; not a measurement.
{"formula": "AgAu2O4", "space_group": "I4_1/a", "property": "magnetic ground state among collinear orders", "method": {"name": "r²SCAN", "program": "dft", "known_error": "On insulators without a U in our tests, it told rightly whether a magnet has a net moment or is an antiferromagnet in 124 of 135, missed measured ordered moments by 0.4 μB on average, and gave an order to 9 of 22 that really have none. Its competing phases and elements may have used one too. Put on one zero, their energies agreed within 0.13 meV per atom in nine of ten, but about one magnetic run in fifty ended in another state."}, "notes": ["The moments are spins alone, and a site's is that within a sphere whose radius is about 0.4 of its atom's shortest bond.", "The values with spin–orbit coupling rest on a further run, with no atom moved and the spins started along c. All the others leave it out."], "caution": "Some of these results are doubtful; see the notes after them.", "structure": {"origin_choice": 2, "cell": {"a": 5.854, "c": 10.6}, "sites": [["Ag", "4a", 0, 0.25, 0.125], ["Au", "8d", 0, 0, 0.5], ["O", "16f", 0.1891, 0.0405, 0.344]], "relaxed_in": "r²SCAN", "starting_structure": "a calculated one from the Open Quantum Materials Database"}, "values": {"magnetic_order": "ferromagnetic", "kind_of_order_is_decided_in_this_method": true, "net_moment_μB_per_formula_unit": 1.0, "magnetisation_T": 0.13, "site_moments_μB": {"Ag": 0.4, "Au": 0.04, "O": 0.13}, "with_spin_orbit": {"sizes_of_spin_moments_μB": {"Ag": 0.39}, "net_spin_moment_μB_per_formula_unit": 0.99}, "without_it_on_the_same_k_points": {"sizes_of_spin_moments_μB": {"Ag": 0.4}, "net_spin_moment_μB_per_formula_unit": 1.0}, "list_of_orders": [{"order": "parallel spins", "energy_meV_per_magnetic_atom": 0}, {"order": "spins opposed in 1/4 of the Ag–Ag pairs at 3.95 Å, half at 5.85 Å and half at 7.06 Å", "energy_meV_per_magnetic_atom": 5.0}, {"order": "spins opposed in 1/4 of the Ag–Ag pairs at 3.95 Å, half at 5.85 Å and 3/4 at 7.06 Å", "energy_meV_per_magnetic_atom": 5.9}, {"order": "spins opposed in 3/4 of the Ag–Ag pairs at 3.95 Å, half at 5.85 Å and 1/4 at 7.06 Å", "energy_meV_per_magnetic_atom": 6.2}, {"order": "spins opposed in all of the Ag–Ag pairs at 3.95 Å, none at 5.85 Å and all at 7.06 Å", "energy_meV_per_magnetic_atom": 13.3}]}, "ground_state": {"method": "r²SCAN", "program": "dft", "energy_above_hull_meV_per_atom": 0}, "notes_on_the_results": {"notes": ["By their coarse meshes of k-points, the list's energies can be several meV off.", "This is the lowest state found from eight collinear starts. The list's distances and energies, per Ag, are from rougher runs with fewer k-points, on the structure relaxed from parallel spins. With the full k-points, and relaxed only where that promised a gain, the best other state of short period lies 5.9 meV per Ag higher. An order that turns over less often, as with two layers up and two down, lies closer to parallel spins, at +5.0 meV per Ag with the full k-points, but isn't counted as the best other state. The list leaves out further states, from +8.8 up.", "Without a U, the gap in r²SCAN of a compound with moments on an open d shell can be several times too narrow."]}}